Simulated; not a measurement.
{"series": "Core levels after adsorption of N2O on monoclinic HfO₂(001)", "what_changes": "how the surface is ended", "about": "These values are gathered from the members' own records, and the series may have further members that aren't given here. A pair of members is compared in the methods that have both. The methods disagree on it if two put it in opposite orders, each by more than any stated margin, and it's otherwise too close to tell if one is within that margin. Signs are counted likewise. A percentage is null where the mean size is within the margin. Agreement between methods doesn't show that they're right.", "quantities": [{"quantity": "O 1s binding energy from the clean face's vacuum level, in eV", "methods_and_checks": ["Plane-wave PAW DFT in VASP 6.6.1, as the difference of total energies with and without a core hole, corrected on a surface for the hole's periodic images. Each functional takes the same structure, which r²SCAN+rVV10 in our DFT code relaxed, mostly from a learned potential's proposal. Each element's binding energies are tied to one measured line, so the functionals' agreement on their size shows little, and it's their changes between members that test them. The runs have a frozen core, and on our test molecules r²SCAN's 2p shifts of Al, Si, P and S were on average 6 to 7% larger than all-electron PySCF's, by up to 0.6 eV, and some metals' were off by as large a share or more. A small shift whose initial- and final-state parts nearly cancel can be off by a larger one. A member with unlike atoms of an element gives the sort that its note names. Unless the quantity names an element, that atom can be of another element from one member to the next, as the one that binds comes first. Outside metals each face has its own zero, its vacuum level, so a change of binding energy between faces includes that of their potentials, and spectra wouldn't show it as it stands. Members can differ in their site and coverage, and their own records have the known errors."], "members": [{"member": "bare monoclinic HfO₂(001)", "note": "1s of O in N2O, bonded to N, and to 2 Hf of the surface; its sort is unchecked against measurements", "r²SCAN": 538.08, "HSE06": 538.12, "PBEsol": 538.17}, {"member": "fluorinated monoclinic HfO₂(001), with 7.6 bridging F per nm²", "note": "1s of O in N2O, bonded to N, and to Hf of the surface; its sort is unchecked against measurements", "r²SCAN": 541.57, "HSE06": 541.51, "PBEsol": 541.45}, {"member": "hydroxylated monoclinic HfO₂(001), with 7.6 bridging OH per nm²", "note": "1s of O in N2O, bonded to N, and to Hf of the surface; its own record has a doubt; its sort is unchecked against measurements. Its energy was slow to settle, probably as electrons drifted into a level that the hole pulls down, so every functional's value may include some or all of that transfer.", "HSE06": 540.93, "PBEsol": 540.87}]}, {"quantity": "shift from free N2O's O bonded to N, in eV", "methods_and_checks": ["Plane-wave PAW DFT in VASP 6.6.1, as the difference of total energies with and without a core hole, corrected on a surface for the hole's periodic images. Each functional takes the same structure, which r²SCAN+rVV10 in our DFT code relaxed, mostly from a learned potential's proposal. Each element's binding energies are tied to one measured line, so the functionals' agreement on their size shows little, and it's their changes between members that test them. The runs have a frozen core, and on our test molecules r²SCAN's 2p shifts of Al, Si, P and S were on average 6 to 7% larger than all-electron PySCF's, by up to 0.6 eV, and some metals' were off by as large a share or more. A small shift whose initial- and final-state parts nearly cancel can be off by a larger one. A member with unlike atoms of an element gives the sort that its note names. Unless the quantity names an element, that atom can be of another element from one member to the next, as the one that binds comes first. Outside metals each face has its own zero, its vacuum level, so a change of binding energy between faces includes that of their potentials, and spectra wouldn't show it as it stands. Members can differ in their site and coverage, and their own records have the known errors."], "members": [{"member": "bare monoclinic HfO₂(001)", "note": "1s of O in N2O, bonded to N, and to 2 Hf of the surface; counted from free N2O's O bonded to N; its sort is unchecked against measurements", "r²SCAN": -3.72, "HSE06": -3.57, "PBEsol": -3.65}, {"member": "fluorinated monoclinic HfO₂(001), with 7.6 bridging F per nm²", "note": "1s of O in N2O, bonded to N, and to Hf of the surface; counted from free N2O's O bonded to N; its sort is unchecked against measurements", "r²SCAN": -0.24, "HSE06": -0.17, "PBEsol": -0.37}, {"member": "hydroxylated monoclinic HfO₂(001), with 7.6 bridging OH per nm²", "note": "1s of O in N2O, bonded to N, and to Hf of the surface; counted from free N2O's O bonded to N; its own record has a doubt; its sort is unchecked against measurements. Its energy was slow to settle, probably as electrons drifted into a level that the hole pulls down, so every functional's value may include some or all of that transfer.", "HSE06": -0.76, "PBEsol": -0.95}]}, {"quantity": "N 1s binding energy from the clean face's vacuum level, in eV", "methods_and_checks": ["Plane-wave PAW DFT in VASP 6.6.1, as the difference of total energies with and without a core hole, corrected on a surface for the hole's periodic images. Each functional takes the same structure, which r²SCAN+rVV10 in our DFT code relaxed, mostly from a learned potential's proposal. Each element's binding energies are tied to one measured line, so the functionals' agreement on their size shows little, and it's their changes between members that test them. The runs have a frozen core, and on our test molecules r²SCAN's 2p shifts of Al, Si, P and S were on average 6 to 7% larger than all-electron PySCF's, by up to 0.6 eV, and some metals' were off by as large a share or more. A small shift whose initial- and final-state parts nearly cancel can be off by a larger one. A member with unlike atoms of an element gives the sort that its note names. Unless the quantity names an element, that atom can be of another element from one member to the next, as the one that binds comes first. Outside metals each face has its own zero, its vacuum level, so a change of binding energy between faces includes that of their potentials, and spectra wouldn't show it as it stands. Members can differ in their site and coverage, and their own records have the known errors."], "members": [{"member": "bare monoclinic HfO₂(001)", "note": "1s of N in N2O, bonded to N, and to O and Hf of the surface; its own record has a doubt; its sort is unchecked against measurements. Its energy was slow to settle, probably as electrons drifted into a level that the hole pulls down, so every functional's value may include some or all of that transfer.", "r²SCAN": 407.01, "HSE06": 407.24, "PBEsol": 406.97}, {"member": "fluorinated monoclinic HfO₂(001), with 7.6 bridging F per nm²", "note": "1s of N in N2O, bonded to N and O; its own record has a doubt; its sort is unchecked against measurements. Its energy was slow to settle, probably as electrons drifted into a level that the hole pulls down, so every functional's value may include some or all of that transfer.", "HSE06": 412.19, "PBEsol": 411.49}]}, {"quantity": "shift from free N2O's N bonded to N, in eV", "methods_and_checks": ["Plane-wave PAW DFT in VASP 6.6.1, as the difference of total energies with and without a core hole, corrected on a surface for the hole's periodic images. Each functional takes the same structure, which r²SCAN+rVV10 in our DFT code relaxed, mostly from a learned potential's proposal. Each element's binding energies are tied to one measured line, so the functionals' agreement on their size shows little, and it's their changes between members that test them. The runs have a frozen core, and on our test molecules r²SCAN's 2p shifts of Al, Si, P and S were on average 6 to 7% larger than all-electron PySCF's, by up to 0.6 eV, and some metals' were off by as large a share or more. A small shift whose initial- and final-state parts nearly cancel can be off by a larger one. A member with unlike atoms of an element gives the sort that its note names. Unless the quantity names an element, that atom can be of another element from one member to the next, as the one that binds comes first. Outside metals each face has its own zero, its vacuum level, so a change of binding energy between faces includes that of their potentials, and spectra wouldn't show it as it stands. Members can differ in their site and coverage, and their own records have the known errors."], "members": [{"member": "bare monoclinic HfO₂(001)", "note": "1s of N in N2O, bonded to N, and to O and Hf of the surface; counted from free N2O's N bonded to N; its own record has a doubt; its sort is unchecked against measurements. Its energy was slow to settle, probably as electrons drifted into a level that the hole pulls down, so every functional's value may include some or all of that transfer.", "r²SCAN": -1.51, "HSE06": -1.49, "PBEsol": -1.5}, {"member": "fluorinated monoclinic HfO₂(001), with 7.6 bridging F per nm²", "note": "1s of N in N2O, bonded to N; counted from free N2O's N bonded to N; its own record has a doubt; its sort is unchecked against measurements. Its energy was slow to settle, probably as electrons drifted into a level that the hole pulls down, so every functional's value may include some or all of that transfer.", "HSE06": -0.21, "PBEsol": -0.53}, {"member": "hydroxylated monoclinic HfO₂(001), with 7.6 bridging OH per nm²", "note": "1s of N in N2O, bonded to N; counted from free N2O's N bonded to N; its own record has a doubt; its sort is unchecked against measurements. Its energy was slow to settle, probably as electrons drifted into a level that the hole pulls down, so every functional's value may include some or all of that transfer.", "HSE06": -0.97, "PBEsol": -1.25}]}, {"quantity": "shift from free N2O's N bonded to N and O, in eV", "methods_and_checks": ["Plane-wave PAW DFT in VASP 6.6.1, as the difference of total energies with and without a core hole, corrected on a surface for the hole's periodic images. Each functional takes the same structure, which r²SCAN+rVV10 in our DFT code relaxed, mostly from a learned potential's proposal. Each element's binding energies are tied to one measured line, so the functionals' agreement on their size shows little, and it's their changes between members that test them. The runs have a frozen core, and on our test molecules r²SCAN's 2p shifts of Al, Si, P and S were on average 6 to 7% larger than all-electron PySCF's, by up to 0.6 eV, and some metals' were off by as large a share or more. A small shift whose initial- and final-state parts nearly cancel can be off by a larger one. A member with unlike atoms of an element gives the sort that its note names. Unless the quantity names an element, that atom can be of another element from one member to the next, as the one that binds comes first. Outside metals each face has its own zero, its vacuum level, so a change of binding energy between faces includes that of their potentials, and spectra wouldn't show it as it stands. Members can differ in their site and coverage, and their own records have the known errors."], "members": [{"member": "bare monoclinic HfO₂(001)", "note": "1s of N in N2O, bonded to N and O; counted from free N2O's N bonded to N and O; its own record has a doubt; its sort is unchecked against measurements. Its energy was slow to settle, probably as electrons drifted into a level that the hole pulls down, so every functional's value may include some or all of that transfer.", "r²SCAN": -5.52, "HSE06": -5.51, "PBEsol": -5.39}, {"member": "fluorinated monoclinic HfO₂(001), with 7.6 bridging F per nm²", "note": "1s of N in N2O, bonded to N and O; counted from free N2O's N bonded to N and O; its own record has a doubt; its sort is unchecked against measurements. Its energy was slow to settle, probably as electrons drifted into a level that the hole pulls down, so every functional's value may include some or all of that transfer.", "HSE06": -0.67, "PBEsol": -0.9}]}, {"quantity": "shift from the substrate's own line, of a surface atom that the species has changed, in eV", "methods_and_checks": ["Plane-wave PAW DFT in VASP 6.6.1, as the difference of total energies with and without a core hole, corrected on a surface for the hole's periodic images. Each functional takes the same structure, which r²SCAN+rVV10 in our DFT code relaxed, mostly from a learned potential's proposal. Each element's binding energies are tied to one measured line, so the functionals' agreement on their size shows little, and it's their changes between members that test them. The runs have a frozen core, and on our test molecules r²SCAN's 2p shifts of Al, Si, P and S were on average 6 to 7% larger than all-electron PySCF's, by up to 0.6 eV, and some metals' were off by as large a share or more. A small shift whose initial- and final-state parts nearly cancel can be off by a larger one. A member with unlike atoms of an element gives the sort that its note names. Unless the quantity names an element, that atom can be of another element from one member to the next, as the one that binds comes first. Outside metals each face has its own zero, its vacuum level, so a change of binding energy between faces includes that of their potentials, and spectra wouldn't show it as it stands. Members can differ in their site and coverage, and their own records have the known errors."], "members": [{"member": "bare monoclinic HfO₂(001)", "note": "4f7/2 of surface Hf bonded to 6 O, and to O of the species; its sort is unchecked against measurements", "r²SCAN": 0.18, "HSE06": 0.2, "PBEsol": 0.17}, {"member": "fluorinated monoclinic HfO₂(001), with 7.6 bridging F per nm²", "note": "4f7/2 of surface Hf bonded to 4 O and 2 F, and to O of the species; its sort is unchecked against measurements", "r²SCAN": 0.2, "HSE06": 0.2, "PBEsol": 0.2}, {"member": "hydroxylated monoclinic HfO₂(001), with 7.6 bridging OH per nm²", "note": "4f7/2 of surface Hf bonded to 6 O, and to O of the species; its sort is unchecked against measurements", "r²SCAN": 0.07, "HSE06": 0.08, "PBEsol": 0.09}], "agreement": {"margin": 0.1, "all methods": {"on_each_member's_sign": {"agree": 2, "disagree": 0, "too_close_to_tell": 1}, "on_each_pair's_order": {"agree": 1, "disagree": 0, "too_close_to_tell": 2}}, "HSE06 against r²SCAN": {"on_each_member's_sign": {"agree": 2, "disagree": 0, "too_close_to_tell": 1}, "on_each_pair's_order": {"agree": 2, "disagree": 0, "too_close_to_tell": 1}, "mean_difference": 0.01, "mean_absolute_difference_as_percent_of_the_mean_size": 6.7, "mean_absolute_difference_in_changes_between_members_as_percent_of_their_mean_size": null}, "PBEsol against r²SCAN": {"on_each_member's_sign": {"agree": 2, "disagree": 0, "too_close_to_tell": 1}, "on_each_pair's_order": {"agree": 1, "disagree": 0, "too_close_to_tell": 2}, "mean_difference": 0.00333, "mean_absolute_difference_as_percent_of_the_mean_size": 6.7, "mean_absolute_difference_in_changes_between_members_as_percent_of_their_mean_size": null}}}]}